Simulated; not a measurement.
{"formula": "Cs2Sn3Sb2S10", "space_group": "P2_1/c", "property": "band gap under pressure", "method": {"name": "r²SCAN+rVV10, from cells of slightly less and more volume with the shape and atoms relaxed, at 0 K", "program": "dft", "known_error": "In our tests of r²SCAN on nine mostly stiff crystals without moments, the gap's dE/d ln V was on average 1.0 eV from the measured one and its dE/dP 7 meV per GPa, though a soft crystal's error per GPa can be many times that."}, "notes": ["The slopes leave out spin–orbit coupling, which can change them.", "The remaining notes are on the crystal's structure and ground state.", "The gap in r²SCAN+rVV10 is typically 20 to 30% too narrow, by our tests."], "structure": {"cell": {"a": 7.009, "b": 13.501, "c": 12.037, "beta": 120.37}, "sites": [["Cs", "4e", 0.0345, 0.1634, 0.6514], ["Sn", "2a", 0, 0, 0], ["Sn", "4e", 0.3955, 0.0514, 0.344], ["Sb", "4e", 0.4934, 0.1461, 0.0934], ["S", "4e", 0.0038, 0.0617, 0.2037], ["S", "4e", 0.0962, 0.172, 0.958], ["S", "4e", 0.4269, 0.5271, 0.6346], ["S", "4e", 0.4292, 0.805, 0.6856], ["S", "4e", 0.4285, 0.1045, 0.5538]], "relaxed_in": "r²SCAN+rVV10", "starting_structure": "a calculated one from the Materials Project"}, "values": {"gap_slope_with_pressure_meV_per_GPa": -92.5, "gap_slope_with_log_volume_eV": 1.5, "least_direct_gap_slope_with_log_volume_eV": 1.38, "hydrostatic_bulk_modulus_GPa": 16.2}, "ground_state": {"method": "r²SCAN+rVV10", "program": "dft", "energy_above_hull_meV_per_atom": 0, "band_gap_eV": 2.06, "band_gap_with_spin_orbit_eV": 2.05, "magnetic_order": "none"}, "notes_on_the_results": {"notes": ["With 2% less and more volume (steps of 0.02 in ln V), and the shape and atoms relaxed, the pressure changes by +0.35 and −0.30 GPa, which is a bulk modulus of 16.2 GPa. Each 1% of volume changes a by 0.37%, b by 0.47% and c by 0.31%, and the angles too.", "The r²SCAN+rVV10 gap changes by −30 meV when squeezed and by +30 meV when stretched, so dE/d ln V is 1.50 eV and dE/dP is −92.5 meV per GPa.", "The least direct gap changes by −28 meV when squeezed and by +27 meV when stretched, so its dE/d ln V is 1.38 eV and its dE/dP is −85.0 meV per GPa."]}, "run_times": {"this_property": ["r²SCAN+rVV10 relaxation in a fixed cell, 7 runs (34 atoms, 54 k-points): from 54 s (4 steps) to 2.2 min (6 steps) on 16 vCPUs (Intel Xeon), summing to 11 min.", "r²SCAN+rVV10 single point with band energies, 3 runs (34 atoms, 12 k-points, bands at 26 k-points): 27 to 40 s each on 16 vCPUs (Intel Xeon), summing to 98 s.", "Together these used 3.3 vCPU-hours."]}}